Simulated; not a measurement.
{"formula": "InHfTe2", "space_group": "R3m", "property": "relaxed structure and formation energy", "method": {"name": "r²SCAN+rVV10", "program": "dft"}, "notes": ["A learned potential took the relaxation's first steps, and DFT finished it. No distortion of lower symmetry was looked for, except any that an order of spins or orbitals brings, so the crystal may be unstable against one.", "The values with spin–orbit coupling rest on a further run, with no atom moved. All the others leave it out.", "The hull is built from a list of measured and predicted phases of these elements, in the same method. Most of those were relaxed by a learned potential and then loosely by DFT, which in a few left the potential's cell as it was.", "In our tests the cohesive energies of 22 transition metals missed by 0.4 eV per atom on average, and a compound carries its elements' errors in proportion.", "The states at the Fermi level are averaged over about 0.1 eV.", "A label such as Te1 counts that element's sites, in the structure's order.", "The formation energy is relative to fcc In, hcp Hf and trigonal Te.", "Our list of phases has no other structure of this formula, so none was compared."], "structure": {"cell": {"a": 3.913, "c": 26.401}, "sites": [["In", "3a", 0, 0, 0], ["Hf", "3a", 0, 0, 0.1629], ["Te", "3a", 0, 0, 0.5637], ["Te", "3a", 0, 0, 0.7614]], "relaxed_in": "r²SCAN+rVV10", "before_relaxation": {"source": "a calculated one from the Alexandria database", "space_group": "R3m", "cell": {"a": 3.925, "c": 26.908}, "sites": [["In", "3a", 0, 0, 0], ["Hf", "3a", 0, 0, 0.1629], ["Te", "3a", 0, 0, 0.5632], ["Te", "3a", 0, 0, 0.7621]]}}, "values": {"formation_energy_eV_per_atom": -0.626, "energy_above_hull_meV_per_atom": 109, "cohesive_energy_eV_per_atom": 4.21, "band_gap_eV": 0.0, "states_at_fermi_level_per_eV_per_atom": 0.45, "unenhanced_sommerfeld_coefficient_mJ_per_K2_per_mol_of_atoms": 1.07, "density_g_per_cm3": 7.8, "volume_Å3_per_atom": 29.18, "magnetic_order": "none", "formation_energy_with_spin_orbit_eV_per_atom": -0.618, "band_gap_with_spin_orbit_eV": 0.0, "states_at_fermi_level_with_spin_orbit_per_eV_per_atom": 0.44, "dimensions_of_bonding": 3, "is_polar": true, "nearest_neighbours_Å": {"Hf–Te": 2.88, "In–Te": 3.37}, "neighbours": {"In": "6 Te (3 at 3.37 and 3 at 3.54 Å) [distorted InTe₆ trigonal prism]", "Hf": "6 Te (3 at 2.88 and 3 at 2.89 Å) [HfTe₆ octahedron, angles 85 to 94°]", "Te1": "3 Hf at 2.88 Å and 3 In at 3.54 Å", "Te2": "3 Hf at 2.89 Å and 3 In at 3.37 Å"}, "shortest_distances_of_other_pairs_Å": {"In–In": 3.91, "Hf–Hf": 3.91}, "lowest_mixture_of_other_formulas": [{"formula": "HfTe2", "space_group": "P-3m1", "share_of_atoms": 0.75, "formation_energy_eV_per_atom": -0.981, "structure_is_from": "the Materials Project"}, {"formula": "In", "share_of_atoms": 0.25}], "energy_above_that_mixture_meV_per_atom": 109}, "notes_on_the_results": {"notes": ["Through its 6 Te, In shares a face with 1 Hf, edges with 6 In and 3 Hf, and corners with 9 Hf. Through its 6 Te, Hf shares a face with 1 In, edges with 3 In and 6 Hf, and corners with 9 In.", "No lower state came from starting with parallel or opposed spins. The first, coarse run had moments, which died in the relaxation."], "on_the_method": {"known_error": "On compounds with a large volume per atom in our tests, it missed measured formation enthalpies by 0.06 eV per atom and volumes by 1.7% on average. Its competing phases and elements may have used any of our builds. Put on one zero, their energies agreed within 0.13 meV per atom in nine of ten, but about one magnetic run in fifty ended in another state."}}, "run_times": {"relaxation_and_ground_state": ["The learned potential PET-MAD, first guess at the structure, which DFT may not use (4 atoms): 14 s on 4 vCPUs (AMD EPYC).", "r²SCAN+rVV10 single point, 7 runs: from 11 s (4 atoms, 338 k-points, light settings) to 24 s (4 atoms, 338 k-points, spin-polarised, light settings) on 4 vCPUs (Intel Xeon), summing to 1.9 min.", "r²SCAN+rVV10 single point (8 atoms, 196 k-points, spin-polarised, light settings): 11 s on 16 vCPUs (Intel Xeon).", "r²SCAN+rVV10 relaxation, 3 runs (4 atoms): from 14 s (432 k-points, spin-polarised, 7 steps) to 29 s (2,646 k-points, 4 steps) on 16 vCPUs (Intel Xeon), summing to 62 s.", "r²SCAN+rVV10 single point with band energies (4 atoms, 400 k-points, bands at 276 k-points): 37 s on 4 vCPUs (Intel Xeon).", "r²SCAN+rVV10 single point with density of states (4 atoms, 1,350 k-points): 12 s on 16 vCPUs (Intel Xeon).", "r²SCAN+rVV10+SOC single point with density of states (4 atoms, 1,350 k-points): 26 s on 16 vCPUs (Intel Xeon).", "Together these used 41 vCPU-minutes."]}}